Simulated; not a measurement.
{"formula": "InPSe3S", "space_group": "P1", "property": "Seebeck coefficient against doping and temperature", "of": {"carriers": "holes"}, "method": {"name": "Boltzmann equation at a constant relaxation time, on HSE06's bands with spin–orbit coupling, as our own script fitted them to its levels and r²SCAN's", "program": "The DFT code and BoltzTraP2 26.3.1", "known_error": "In our only tests with gaps over 1 eV in r²SCAN, on three oxides and TiCoSb, whose gaps reach 2.2 eV, it fell short of all 14 measured coefficients, typically by a third."}, "notes": ["BoltzTraP2 interpolated the bands from 456 k-points that symmetry leaves distinct, and misses further points near the edges by about 1 meV.", "Each mass is that of one parabolic band with as many holes and the same conductivity or Seebeck coefficient.", "The values without an axis are for grains of all orientations side by side. In so low a symmetry the axes are the conductivity's principal ones, which are found anew at each doping and temperature.", "While one sign of carrier conducts, the coefficient depends on how the relaxation time changes with energy, and not on its length. The second set of values has scattering in proportion to the density of states, which in doped crystals missed measurements by more, nearly always falling short, and sometimes had the wrong sign.", "Doping only moves the Fermi level in the static crystal's bands, which is crude at 10²¹ per cm³. Phonon drag and polarons are left out, and whether the crystal can be so doped or so heated isn't calculated.", "The remaining notes are on the crystal's structure and ground state.", "The gap in r²SCAN+rVV10 is typically 20 to 30% too narrow, by our tests."], "structure": {"cell": {"a": 5.828, "b": 5.89, "c": 6.224, "alpha": 118.25, "beta": 117.39, "gamma": 89.58}, "sites": [["In", "1a", 0, 0, 0], ["P", "1a", 0.7572, 0.2538, 0.4947], ["Se", "1a", 0.1302, 0.1786, 0.7487], ["Se", "1a", 0.4392, 0.8795, 0.2517], ["Se", "1a", 0.622, 0.5721, 0.7438], ["S", "1a", 0.8335, 0.3656, 0.2634]], "relaxed_in": "r²SCAN+rVV10", "starting_structure": "a calculated one from the Open Quantum Materials Database"}, "values": {"net_doping_per_cm3": [1e+18, 1e+19, 1e+20, 1e+21], "seebeck_coefficient_microvolt_per_K": {"300 K": [463, 270, 119, 82], "600 K": [615, 420, 245, 130], "900 K": [715, 517, 327, 165]}, "seebeck_coefficient_with_scattering_by_density_of_states_microvolt_per_K": {"300 K": [400, 208, 49, -28], "600 K": [502, 306, 122, -5], "900 K": [584, 387, 195, 37]}, "seebeck_coefficient_by_axis_microvolt_per_K": {"best conducting": {"300 K": [462, 269, 120, 84], "600 K": [617, 422, 248, 131], "900 K": [716, 518, 328, 164]}, "second": {"300 K": [465, 272, 117, 72], "600 K": [607, 411, 234, 122], "900 K": [705, 507, 317, 160]}, "third": {"300 K": [461, 268, 122, 93], "600 K": [629, 433, 261, 144], "900 K": [732, 534, 343, 178]}}, "conductivity_over_relaxation_time_1e18_per_ohm_m_s": {"300 K": [0.037, 0.36, 3.2, 21], "600 K": [0.028, 0.27, 2.5, 17], "900 K": [0.019, 0.19, 1.8, 14]}, "conductivity_over_relaxation_time_by_axis_1e18_per_ohm_m_s": {"best conducting": {"300 K": [0.051, 0.5, 4.4, 32], "600 K": [0.038, 0.38, 3.5, 25], "900 K": [0.026, 0.26, 2.5, 20]}, "second": {"300 K": [0.042, 0.41, 3.7, 21], "600 K": [0.031, 0.3, 2.8, 17], "900 K": [0.02, 0.2, 1.9, 14]}, "third": {"300 K": [0.018, 0.17, 1.5, 11], "600 K": [0.014, 0.14, 1.3, 9.6], "900 K": [0.01, 0.1, 0.98, 8.0]}}, "fermi_level_below_the_valence_band_top_eV": {"300 K": [-0.07, -0.01, 0.08, 0.23], "600 K": [-0.22, -0.1, 0.03, 0.19], "900 K": [-0.42, -0.24, -0.06, 0.15]}, "conductivity_mass_in_electron_masses": {"300 K": [0.77, 0.78, 0.87, 1.3], "600 K": [1.0, 1.0, 1.1, 1.6], "900 K": [1.5, 1.5, 1.6, 2.0]}, "seebeck_mass_in_electron_masses": {"300 K": [0.79, 0.8, 0.96, 2.9], "600 K": [1.3, 1.3, 1.5, 2.5], "900 K": [1.9, 1.9, 1.9, 2.3]}, "highest_power_factor_over_relaxation_time_1e10_W_per_m_K2_s": {"300 K": 14, "600 K": 30, "900 K": 38}, "doping_at_that_power_factor_per_cm3": {"300 K": 1e+21, "600 K": 1e+21, "900 K": 1e+21}, "seebeck_coefficient_at_that_power_factor_microvolt_per_K": {"300 K": 82, "600 K": 130, "900 K": 165}, "with_a_coefficient_of_at_least_100_microvolt_per_K": {"highest_power_factor_over_relaxation_time_1e10_W_per_m_K2_s": {"300 K": 6.5}, "doping_at_that_power_factor_per_cm3": {"300 K": 2e+20}, "seebeck_coefficient_at_that_power_factor_microvolt_per_K": {"300 K": 100}}, "gap_of_these_bands_eV": 2.54}, "ground_state": {"method": "r²SCAN+rVV10", "program": "dft", "energy_above_hull_meV_per_atom": 23, "magnetic_order": "none"}, "notes_on_the_results": {"notes": ["The bands are r²SCAN's, corrected by a fit to HSE06's own levels at 60 k-points. Near the edges the fit misses a point that is left out of it by about 4 meV, on average.", "The bands have a gap of 2.54 eV, against a gap of 1.96 eV in r²SCAN with spin–orbit coupling.", "Within 0.3 eV of their top, the valence bands have maxima at the zone-boundary point k = (0.5, 0.5, −0.5) (one valley), at the zone-boundary point k = (0.5, −0.5, 0) (one valley, 0.15 eV lower) and at Γ (one valley, 0.17 eV lower). Here k is in the reciprocal axes of the conventional cell. Valleys with a barrier of under 15 meV between them count as one.", "The highest power factor is sought among the dopings of 10¹⁷ to 10²¹ per cm³ that give the coefficient the carriers' own sign, and leave the Fermi level within 0.5 eV of the gap. At 300, 600 and 900 K it is still rising at one of those limits. At 300 K its coefficient is under 100 μV/K in size, so the carriers' own conduction of heat would leave a poor thermoelectric."]}, "run_times": {"this_property": ["r²SCAN single point, 2 runs (6 atoms): 11 s (4×4×4 k-mesh) and 30 s (294 k-points) on 4 vCPUs (AMD EPYC).", "r²SCAN single point with band energies (6 atoms, 4×4×4 k-mesh, bands at 229 k-points): 15 s on 16 vCPUs (AMD EPYC).", "r²SCAN single point with band energies, 2 runs (6 atoms, 4×4×4 k-mesh): 12 s (bands at 15 k-points) and 16 s (bands at 44 k-points) on 4 vCPUs (AMD EPYC).", "r²SCAN+SOC single point with band energies, 7 runs (6 atoms, 4×4×4 k-mesh): from 9 s (bands at 14 k-points) to 24 s (bands at 152 k-points) on 16 vCPUs, summing to 1.9 min.", "Gaussian-process model of a hybrid's correction to the bands, 3 runs: 3 to 4 s each on 4 vCPUs (Intel Xeon), summing to 10 s.", "HSE06+SOC single point with band energies, 2 runs (6 atoms, 36 k-points, light settings): 71 s (bands at 23 k-points) and 73 s (bands at 18 k-points) on 16 vCPUs (AMD EPYC).", "BoltzTraP2, band interpolation and Boltzmann transport (6 atoms, 10 bands, 456 irreducible k-points): 16 s on 4 vCPUs (Intel Xeon).", "BoltzTraP2, band interpolation and search for valleys (6 atoms, 10 bands, 456 irreducible k-points): 9 s on 4 vCPUs (AMD EPYC).", "Together these used 80 vCPU-minutes."]}}